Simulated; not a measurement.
{"formula": "LaHfPd2", "space_group": "P4/mmm", "property": "relaxed structure and formation energy", "method": {"name": "r²SCAN", "program": "dft", "known_error": "On alloys and other crystals with few anions or none in our tests, it missed measured formation enthalpies by 0.05 eV per atom and volumes by 1.5% on average. Its competing phases and elements may have used any of our builds. Put on one zero, their energies agreed within 0.13 meV per atom in nine of ten, but about one magnetic run in fifty ended in another state."}, "notes": ["A learned potential took the relaxation's first steps, and DFT finished it. No distortion of lower symmetry was looked for, except any that an order of spins or orbitals brings, so the crystal may be unstable against one.", "The values with spin–orbit coupling rest on a further run, with no atom moved. All the others leave it out.", "The hull is built from a list of measured and predicted phases of these elements, in the same method. Most of those were relaxed by a learned potential and then loosely by DFT, which in a few left the potential's cell as it was.", "In our tests the cohesive energies of 22 transition metals missed by 0.4 eV per atom on average, and a compound carries its elements' errors in proportion.", "The states at the Fermi level are averaged over about 0.1 eV.", "The formation energy is relative to double hcp La, hcp Hf and fcc Pd (ferromagnetic in r²SCAN, unlike the real metal; the moments lower that metal by about 10 meV per Pd atom).", "Our list of phases has no other structure of this formula, so none was compared."], "structure": {"cell": {"a": 3.35, "c": 7.548}, "sites": [["La", "1a", 0, 0, 0], ["Hf", "1b", 0, 0, 0.5], ["Pd", "2h", 0.5, 0.5, 0.3043]], "relaxed_in": "r²SCAN", "before_relaxation": {"source": "a calculated one from the Alexandria database", "space_group": "P4/mmm", "cell": {"a": 3.355, "c": 7.599}, "sites": [["La", "1a", 0, 0, 0], ["Hf", "1b", 0, 0, 0.5], ["Pd", "2h", 0.5, 0.5, 0.3023]]}}, "values": {"formation_energy_eV_per_atom": -0.699, "energy_above_hull_meV_per_atom": 65, "cohesive_energy_eV_per_atom": 5.32, "band_gap_eV": 0.0, "states_at_fermi_level_per_eV_per_atom": 0.73, "unenhanced_sommerfeld_coefficient_mJ_per_K2_per_mol_of_atoms": 1.71, "density_g_per_cm3": 10.39, "volume_Å3_per_atom": 21.18, "magnetic_order": "none", "formation_energy_with_spin_orbit_eV_per_atom": -0.7, "band_gap_with_spin_orbit_eV": 0.0, "states_at_fermi_level_with_spin_orbit_per_eV_per_atom": 0.72, "dimensions_of_bonding": 3, "is_polar": false, "nearest_neighbours_Å": {"Hf–Pd": 2.79, "La–Pd": 3.3}, "neighbours": {"La": "8 Pd at 3.30 Å, 4 La at 3.35 Å and 2 Hf at 3.77 Å", "Hf": "8 Pd at 2.79 Å, 4 Hf at 3.35 Å and 2 La at 3.77 Å", "Pd": "4 Hf at 2.79 Å, 5 Pd (1 at 2.95 and 4 at 3.35 Å) and 4 La at 3.30 Å"}, "lowest_mixture_of_other_formulas": [{"formula": "HfPd", "space_group": "Cmcm", "share_of_atoms": 0.5, "formation_energy_eV_per_atom": -0.684, "structure_is_from": "the Materials Project"}, {"formula": "LaPd", "space_group": "Cmcm", "share_of_atoms": 0.5, "formation_energy_eV_per_atom": -0.844, "structure_is_from": "the Materials Project"}], "energy_above_that_mixture_meV_per_atom": 65}, "notes_on_the_results": {"notes": ["No lower state came from starting with parallel or opposed spins. The first, coarse run had moments, which died in the relaxation."]}, "run_times": {"relaxation_and_ground_state": ["The learned potential PET-MAD, first guess at the structure, which DFT may not use (4 atoms): 15 s on 4 vCPUs (AMD EPYC).", "r²SCAN single point, 17 runs: from 7 s (4 atoms, 384 k-points, light settings) to 22 s (8 atoms, 256 k-points, spin-polarised, light settings) on 4 vCPUs (AMD EPYC), summing to 3.4 min.", "r²SCAN relaxation, 2 runs (4 atoms, 432 k-points, spin-polarised, 4 steps): 19 to 20 s each on 4 vCPUs (AMD EPYC).", "r²SCAN relaxation (4 atoms, 2,352 k-points, 4 steps): 11 s on 16 vCPUs (AMD EPYC).", "r²SCAN single point with band energies (4 atoms, 576 k-points, bands at 228 k-points): 15 s on 4 vCPUs (AMD EPYC).", "r²SCAN single point with density of states (4 atoms, 1,600 k-points): 16 s on 4 vCPUs (AMD EPYC).", "r²SCAN+SOC single point with density of states (4 atoms, 1,600 k-points): 17 s on 16 vCPUs (AMD EPYC).", "Together these used 27 vCPU-minutes."]}}